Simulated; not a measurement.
{"formula": "Ca(BH4)2", "space_group": "Fddd", "property": "effective masses", "method": {"name": "r²SCAN without spin–orbit coupling or phonons, as the bare bands' conductivity masses, averaged over each edge's carriers at 300 K", "program": "The DFT code and BoltzTraP2 26.3.1", "known_error": "In our tests against HSE06 with spin–orbit coupling, r²SCAN's mean masses were 8% off for the electrons of 12 semiconductors and 13% off for the holes of nine, which were mostly too light."}, "notes": ["A carrier's mass is the harmonic mean over directions.", "The distance to the next band is the least at one k-point, among the states within 0.1 eV of the edge.", "The remaining notes are on the crystal's structure and ground state.", "The gap in r²SCAN is typically 20 to 30% too narrow, by our tests."], "structure": {"origin_choice": 2, "cell": {"a": 7.356, "b": 8.741, "c": 12.969}, "sites": [["Ca", "8a", 0.125, 0.125, 0.125], ["B", "16g", 0.125, 0.125, 0.3487], ["H", "32h", 0.0118, 0.3779, 0.5449], ["H", "32h", 0.1109, 0.0125, 0.4031]], "relaxed_in": "r²SCAN", "starting_structure": "a calculated one from the Materials Project"}, "values": {"electron_mass_mₑ": 0.67, "electron_masses_by_direction_mₑ": {"along b": 0.49, "along a": 0.61, "along c": 1.2}, "electron_density_of_states_mass_mₑ": 0.71, "effective_density_of_conduction_states_at_300_K_per_cm3": 1.5e+19, "conduction_bottom_at": "Γ", "distance_to_the_next_conduction_band_eV": 0.62, "hole_mass_mₑ": 1.4, "hole_masses_by_direction_mₑ": {"along a": 1.1, "along c": 1.3, "along b": 2.2}, "hole_density_of_states_mass_mₑ": 1.7, "effective_density_of_valence_states_at_300_K_per_cm3": 5.7e+19, "valence_top_at": "Γ", "distance_to_the_next_valence_band_eV": 0.0}, "ground_state": {"method": "r²SCAN", "program": "dft", "energy_above_hull_meV_per_atom": 0, "magnetic_order": "none"}, "run_times": {"this_property": ["r²SCAN single point with band energies, 5 runs (22 atoms, 45 k-points): from 5 s (bands at 58 k-points) to 9 s (bands at 320 k-points) on 16 vCPUs (AMD EPYC), summing to 36 s.", "BoltzTraP2, band interpolation and Boltzmann transport (22 atoms, 4 bands, 375 irreducible k-points): 4 s on 4 vCPUs (AMD EPYC).", "Together these used 9.9 vCPU-minutes."]}}